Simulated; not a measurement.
{"series": "A molecule breaks one of a surface atom's bonds (the etchant: HF; the proton's relay: NH₃; the atom's end groups: (OH)₂; the atom's bonds to the solid: 2; the kind of bond: one to the solid)", "what_changes": "the surface and its site", "about": "These values are gathered from the members' own records, and the series may have further members that aren't given here. A pair of members is compared in the methods that have both. The methods disagree on it if two put it in opposite orders, each by more than any stated margin, and it's otherwise too close to tell if one is within that margin. Signs are counted likewise. A percentage is null where the mean size is within the margin. Agreement between methods doesn't show that they're right.", "quantities": [{"quantity": "the adsorption energy, in eV", "methods_and_checks": ["Plane-wave PAW DFT on slabs in the DFT code, with no zero-point terms. A learned potential proposed the structures, r²SCAN+rVV10 converged them, and any other method is a single point on those. Where 17 saddles from the same search were set against experiments, mostly for small molecules on silicon and metals, r²SCAN+rVV10's energy from the gas was off by 0.38 eV on average (70% of their mean size), and too low in 16. Against seven measured activation energies of eliminations from silanes, halodisilanes and germanes in the gas, r²SCAN+rVV10 with zero-point terms was off by 0.18 eV on average (8%), and missed our mark on the changes between like reactions (0.28 eV off, or about 100% of their mean size). On those molecules ωB97M-V (7%) and CCSD(T) (5%) met our marks. The highest step of one atom's removal didn't predict the measured activation energies of eight whole etches of Si and SiO₂, and missed our mark. Three of those, all by halogens or their atoms, had a stage for which no path to a stable product was found, and the other five were off by 0.8 eV on average (about 80%). RPBE has no dispersion term, so can put a state that dispersion binds, as it does a large adsorbed molecule, far too high. The methods' agreement is therefore also counted without it. A value “on a cluster” is a hybrid's on the slab, corrected to the named method on a cluster that is cut from it, and so isn't independent of that hybrid's."], "members": [{"member": "amorphous SiO₂ with 4.1 OH per nm²; site 2; (*O)₂Si(OH)₂; bond to *O (a back bond)", "note": "Its own record lists a doubt. Its path starts with one bond already parted, for which no saddle was located. In its adsorbed complex a proton is shared or has passed to a base.", "r²SCAN+rVV10": -1.83, "CCSD(T) on a cluster": -1.54, "HSE06-D3(BJ)": -1.76, "rev-vdW-DF2": -1.81, "RPBE": -1.2, "ωB97M-V": -1.62}, {"member": "α-quartz SiO₂(0001) with 9.7 geminal silanols per nm²; site 1; (*O)₂Si(OH)₂; bond to *O (a back bond)", "note": "Its own record lists a doubt. In its adsorbed complex a proton is shared or has passed to a base.", "r²SCAN+rVV10": -1.43, "CCSD(T) on a cluster": -1.07, "HSE06-D3(BJ)": -1.33, "rev-vdW-DF2": -1.35, "RPBE": -0.72, "ωB97M-V": -1.15}], "agreement": {"margin": 0.03, "all methods but CCSD(T) on a cluster and RPBE": {"on_each_member's_sign": {"agree": 2, "disagree": 0}, "on_each_pair's_order": {"agree": 1, "disagree": 0}}, "all methods": {"on_each_member's_sign": {"agree": 2, "disagree": 0}, "on_each_pair's_order": {"agree": 1, "disagree": 0}}, "HSE06-D3(BJ) against r²SCAN+rVV10": {"on_each_member's_sign": {"agree": 2, "disagree": 0}, "on_each_pair's_order": {"agree": 1, "disagree": 0}, "mean_difference": 0.085, "mean_absolute_difference_as_percent_of_the_mean_size": 5.2, "mean_absolute_difference_in_changes_between_members_as_percent_of_their_mean_size": 7.5}, "rev-vdW-DF2 against r²SCAN+rVV10": {"on_each_member's_sign": {"agree": 2, "disagree": 0}, "on_each_pair's_order": {"agree": 1, "disagree": 0}, "mean_difference": 0.05, "mean_absolute_difference_as_percent_of_the_mean_size": 3.1, "mean_absolute_difference_in_changes_between_members_as_percent_of_their_mean_size": 15.0}, "ωB97M-V against r²SCAN+rVV10": {"on_each_member's_sign": {"agree": 2, "disagree": 0}, "on_each_pair's_order": {"agree": 1, "disagree": 0}, "mean_difference": 0.245, "mean_absolute_difference_as_percent_of_the_mean_size": 15.0, "mean_absolute_difference_in_changes_between_members_as_percent_of_their_mean_size": 17.5}, "CCSD(T) on a cluster against r²SCAN+rVV10": {"on_each_member's_sign": {"agree": 2, "disagree": 0}, "on_each_pair's_order": {"agree": 1, "disagree": 0}, "mean_difference": 0.325, "mean_absolute_difference_as_percent_of_the_mean_size": 19.9, "mean_absolute_difference_in_changes_between_members_as_percent_of_their_mean_size": 17.5}, "RPBE against r²SCAN+rVV10": {"on_each_member's_sign": {"agree": 2, "disagree": 0}, "on_each_pair's_order": {"agree": 1, "disagree": 0}, "mean_difference": 0.67, "mean_absolute_difference_as_percent_of_the_mean_size": 41.1, "mean_absolute_difference_in_changes_between_members_as_percent_of_their_mean_size": 20.0}}}, {"quantity": "the reaction energy, in eV", "methods_and_checks": ["Plane-wave PAW DFT on slabs in the DFT code, with no zero-point terms. A learned potential proposed the structures, r²SCAN+rVV10 converged them, and any other method is a single point on those. Where 17 saddles from the same search were set against experiments, mostly for small molecules on silicon and metals, r²SCAN+rVV10's energy from the gas was off by 0.38 eV on average (70% of their mean size), and too low in 16. Against seven measured activation energies of eliminations from silanes, halodisilanes and germanes in the gas, r²SCAN+rVV10 with zero-point terms was off by 0.18 eV on average (8%), and missed our mark on the changes between like reactions (0.28 eV off, or about 100% of their mean size). On those molecules ωB97M-V (7%) and CCSD(T) (5%) met our marks. The highest step of one atom's removal didn't predict the measured activation energies of eight whole etches of Si and SiO₂, and missed our mark. Three of those, all by halogens or their atoms, had a stage for which no path to a stable product was found, and the other five were off by 0.8 eV on average (about 80%). RPBE has no dispersion term, so can put a state that dispersion binds, as it does a large adsorbed molecule, far too high. The methods' agreement is therefore also counted without it. A value “on a cluster” is a hybrid's on the slab, corrected to the named method on a cluster that is cut from it, and so isn't independent of that hybrid's."], "members": [{"member": "amorphous SiO₂ with 4.1 OH per nm²; site 2; (*O)₂Si(OH)₂; bond to *O (a back bond)", "note": "Its own record lists a doubt. In its adsorbed complex a proton is shared or has passed to a base. It's to the lowest product found, which is at another bond or site than the path. The path's own is -0.58 eV in r²SCAN+rVV10.", "r²SCAN+rVV10": -0.83, "CCSD(T) on a cluster": -0.75, "HSE06-D3(BJ)": -0.73, "rev-vdW-DF2": -0.81, "RPBE": -0.79, "ωB97M-V": -0.76}, {"member": "α-quartz SiO₂(0001) with 9.7 geminal silanols per nm²; site 1; (*O)₂Si(OH)₂; bond to *O (a back bond)", "note": "Its own record lists a doubt. In its adsorbed complex a proton is shared or has passed to a base. It's to the lowest product found, which is at another bond or site than the path. The path's own is +0.43 eV in r²SCAN+rVV10.", "r²SCAN+rVV10": -0.32, "CCSD(T) on a cluster": -0.19, "HSE06-D3(BJ)": -0.14, "rev-vdW-DF2": -0.18, "RPBE": 0.05, "ωB97M-V": -0.23}], "agreement": {"margin": 0.03, "all methods but CCSD(T) on a cluster and RPBE": {"on_each_member's_sign": {"agree": 2, "disagree": 0}, "on_each_pair's_order": {"agree": 1, "disagree": 0}}, "all methods": {"on_each_member's_sign": {"agree": 1, "disagree": 1}, "on_each_pair's_order": {"agree": 1, "disagree": 0}}, "HSE06-D3(BJ) against r²SCAN+rVV10": {"on_each_member's_sign": {"agree": 2, "disagree": 0}, "on_each_pair's_order": {"agree": 1, "disagree": 0}, "mean_difference": 0.14, "mean_absolute_difference_as_percent_of_the_mean_size": 24.3, "mean_absolute_difference_in_changes_between_members_as_percent_of_their_mean_size": 15.7}, "rev-vdW-DF2 against r²SCAN+rVV10": {"on_each_member's_sign": {"agree": 2, "disagree": 0}, "on_each_pair's_order": {"agree": 1, "disagree": 0}, "mean_difference": 0.08, "mean_absolute_difference_as_percent_of_the_mean_size": 13.9, "mean_absolute_difference_in_changes_between_members_as_percent_of_their_mean_size": 23.5}, "ωB97M-V against r²SCAN+rVV10": {"on_each_member's_sign": {"agree": 2, "disagree": 0}, "on_each_pair's_order": {"agree": 1, "disagree": 0}, "mean_difference": 0.08, "mean_absolute_difference_as_percent_of_the_mean_size": 13.9, "mean_absolute_difference_in_changes_between_members_as_percent_of_their_mean_size": 3.9}, "CCSD(T) on a cluster against r²SCAN+rVV10": {"on_each_member's_sign": {"agree": 2, "disagree": 0}, "on_each_pair's_order": {"agree": 1, "disagree": 0}, "mean_difference": 0.105, "mean_absolute_difference_as_percent_of_the_mean_size": 18.3, "mean_absolute_difference_in_changes_between_members_as_percent_of_their_mean_size": 9.8}, "RPBE against r²SCAN+rVV10": {"on_each_member's_sign": {"agree": 1, "disagree": 1}, "on_each_pair's_order": {"agree": 1, "disagree": 0}, "mean_difference": 0.205, "mean_absolute_difference_as_percent_of_the_mean_size": 35.7, "mean_absolute_difference_in_changes_between_members_as_percent_of_their_mean_size": 64.7}}}]}